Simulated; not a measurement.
{"material": "amorphous La₄₁Al₂₈Hf₁₇Si₁₄ oxide", "nominal_atomic_percent": {"Al": 10.55, "Hf": 6.4, "La": 15.44, "O": 62.34, "Si": 5.27}, "how_its_cells_were_made": "The learned potential PET-MAD-S 1.6 cooled 6 melts of about 100 atoms (starting temperature 3500 to 3900 K) at 76 to 87 K/ps, with its pressure corrected to DFT's, to 45% of their starting temperature, and then to 300 K in a few ps. VASP, in r²SCAN+rVV10 without spin, then relaxed each glass's atoms and volume at 0 K. Springs kept the hot anions from pairing. So fast a quench leaves more disorder than a real glass has, and the composition may really crystallise or unmix.", "cell": "Number 5 of 6. One cell's values scatter about the glass's.", "atoms_in_the_cell": {"Al": 11, "Hf": 6, "La": 15, "O": 61, "Si": 5}, "structure": {"method": "A learned potential's quench, last relaxed in r²SCAN+rVV10 by our DFT code.", "cubic_cell_side_angstrom": 11.016, "positions_angstrom": {"Al": [[0.59, 9.34, 3.69], [8.42, 10.44, 8.63], [9.73, 5.81, 7.82], [1.51, 6.91, 2.42], [9.88, 3.98, 3.59], [6.22, 0.79, 9.91], [8.4, 8.0, 10.21], [2.39, 8.74, 11.01], [1.95, 4.08, 0.89], [2.99, 5.73, 5.19], [10.09, 2.68, 10.46]], "Hf": [[3.78, 3.23, 3.87], [5.68, 10.5, 7.0], [8.77, 6.97, 2.53], [2.32, 0.27, 5.79], [0.1, 6.75, 5.09], [8.29, 2.48, 7.78]], "La": [[8.46, 8.98, 5.45], [2.64, 0.73, 9.37], [1.65, 0.98, 2.19], [0.62, 3.39, 6.81], [4.76, 9.71, 3.43], [4.75, 6.26, 1.72], [0.14, 9.02, 7.9], [6.83, 5.56, 8.77], [10.71, 5.79, 10.74], [4.59, 2.78, 7.26], [7.67, 3.65, 1.24], [6.99, 1.53, 4.53], [8.86, 10.59, 1.58], [6.8, 5.26, 4.72], [3.03, 7.06, 8.23]], "O": [[5.43, 2.59, 2.67], [10.98, 8.89, 5.26], [2.61, 7.93, 1.55], [4.19, 5.24, 3.68], [1.87, 10.41, 0.01], [6.52, 0.29, 2.45], [2.0, 6.64, 4.05], [10.13, 2.29, 8.72], [8.13, 3.56, 3.72], [9.56, 10.41, 7.33], [4.39, 5.12, 8.71], [7.15, 9.52, 7.88], [4.95, 0.56, 8.69], [10.1, 7.16, 6.82], [0.4, 0.83, 5.54], [7.01, 5.93, 2.4], [9.32, 2.29, 5.94], [5.4, 8.5, 1.47], [8.57, 4.58, 7.33], [6.27, 10.24, 10.71], [9.29, 1.76, 0.73], [8.96, 6.66, 4.51], [2.68, 1.6, 4.2], [6.42, 10.15, 5.14], [9.01, 4.14, 10.44], [4.07, 8.59, 10.22], [1.19, 5.49, 1.54], [5.49, 3.32, 5.2], [3.13, 5.06, 11.0], [9.23, 7.47, 0.63], [6.63, 7.7, 10.3], [0.02, 7.69, 2.98], [1.42, 7.79, 9.83], [6.84, 1.29, 6.81], [2.75, 3.18, 2.1], [0.16, 5.1, 8.47], [9.12, 9.56, 9.97], [6.04, 1.82, 0.3], [2.31, 1.84, 7.3], [8.26, 8.83, 3.0], [3.8, 2.81, 9.8], [5.67, 4.7, 10.95], [11.0, 10.44, 2.49], [10.8, 4.74, 4.91], [10.62, 2.35, 3.58], [7.82, 0.97, 9.22], [6.57, 3.33, 8.48], [2.77, 4.0, 5.54], [4.31, 0.52, 5.87], [2.12, 10.12, 7.53], [4.04, 0.45, 1.69], [1.71, 6.44, 6.46], [9.65, 5.02, 2.15], [5.42, 7.66, 4.39], [0.74, 3.14, 0.02], [9.04, 0.28, 4.24], [2.24, 9.97, 4.07], [4.62, 8.66, 6.87], [4.36, 6.18, 6.24], [8.95, 6.75, 9.12], [6.76, 6.97, 6.56]], "Si": [[5.32, 7.48, 6.0], [5.43, 1.26, 1.69], [10.1, 1.36, 4.8], [4.29, 4.3, 10.13], [5.56, 8.82, 10.9]]}}, "density": {"method": "The volume that VASP's r²SCAN+rVV10 gave after the learned potential's quench.", "known_error": "It was 4% from the measured density (root mean square) in 45 oxide glasses and dense films.", "g_per_cm3": 5.67}, "thermal_conductivity": {"method": "Calculated by the harmonic theory of Allen and Feldman, in r²SCAN+rVV10 without spin, by our plane-wave PAW DFT code. That relaxed the cell's atoms again at its volume, to 0.003 eV/Å, and found its force constants by perturbation theory, at 500 eV and Γ. They were interpolated to 4×4×4 wavevectors, with the long-ranged forces of the Born charges. A mode's diffusivity sums its couplings to the others by the heat flux, and we gave that sum's delta function a Gaussian's standard deviation of 1.2 meV, which is four spacings of the lower half of the modes. The modes have Bose–Einstein statistics, and the structure is frozen at every temperature. Anharmonicity, the long free paths of sound waves, any electrons' heat and a film's interfaces are left out.", "known_error": "It usually reads low, and it failed its check on films. For about 55 bulk oxide glasses at room temperature, it gave a median 0.8 of the measured value, and 0.65 to 1.1 for eight in ten. About a quarter of those were measured as diffusivities, which we multiplied by our own heat capacities. For 19 oxide and nitride films the median was 0.8 too, but that range was 0.5 to 1.6, and it predicted the changes between one laboratory's films no better than assuming none. In–Zn and In–Ga–Zn oxides read 0.45 to 0.75, and no oxide of Hf or Zr could be checked. Other temperatures are nearly unchecked, and the cold values can be much lower still, as Si₃N₄'s was at 100 K.", "at_300_k_w_per_m_k": 0.721, "along_x_y_and_z_at_300_k_w_per_m_k": [0.726, 0.739, 0.697], "by_temperature_w_per_m_k": {"100 K": 0.366, "150 K": 0.503, "200 K": 0.602, "250 K": 0.671, "300 K": 0.721, "400 K": 0.782, "500 K": 0.816, "600 K": 0.836}}, "dielectric_response": {"method": "Perturbation theory in r²SCAN+rVV10 by our DFT code, on a shifted 2×2×2 mesh, with the ions' part from the harmonic modes at Γ. One soft mode can dominate that part in a cell.", "known_error": "These weren't themselves checked against measurements. In 356 oxide cells both constants were a median 2% above those of a method in VASP, whose static constant erred by about 25% against measured oxides. That one was 1.6 to 1.8 times too high for five of nine films with much La or Zr, and only 0.4 to 0.6 of the four highest measured constants, those of Nb₂O₅, SrTa₂O₆, LaLuO₃ and a bismuth borate.", "electronic_dielectric_constant": 3.63, "static_dielectric_constant": 18.0, "mean_born_charges_e": {"Al": 2.74, "Hf": 4.76, "La": 4.06, "O": -2.22, "Si": 3.19}}, "run_times": ["r²SCAN+rVV10 relaxation, perturbation theory with a field and Allen–Feldman sums in our DFT code (98 atoms): 603 s on 16 vCPUs (AMD EPYC)."]}